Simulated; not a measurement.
{"formula": "C12H24Br8Fe2N24Zn", "space_group": "P-3", "property": "relaxed structure and formation energy", "method": {"name": "r²SCAN+rVV10", "program": "dft", "known_error": "On molecular and organic crystals with hydrogen in our tests, none with a Hubbard U, it put 14 formation energies 0.1 eV per atom below their measured enthalpies, and made volumes 5% too small, on average. Its competing phases and elements may have used any of our builds. Put on one zero, their energies agreed within 0.13 meV per atom in nine of ten, but about one magnetic run in fifty ended in another state."}, "notes": ["The hull is built from a list of measured and predicted phases of these elements, in the same method. Most of those were relaxed by a learned potential and then loosely by DFT, which in a few left the potential's cell as it was.", "In our tests the cohesive energies of 22 transition metals missed by 0.4 eV per atom on average, and a compound carries its elements' errors in proportion.", "The formation energy leaves out zero-point energy, which matters with so much hydrogen.", "The cohesive energy is relative to free atoms, and not to free molecules.", "An organic compound can lie far above the hull and still keep, since its bonds change only over high barriers.", "The groups are judged by their atoms' distances, and leave out bonds to metals.", "A label such as C1 counts that element's sites, in the structure's order.", "Our list of phases has no other structure of this formula, so none was compared.", "Without a U, the gap in r²SCAN+rVV10 of a compound with moments on an open d shell can be several times too narrow.", "r²SCAN+rVV10 can choose the wrong magnetic order, or give one to a crystal that really has none."], "structure": {"cell": {"a": 12.753, "c": 6.699}, "sites": [["Zn", "1a", 0, 0, 0], ["Fe", "2d", "1/3", "2/3", 0.045], ["C", "6g", 0.0012, 0.3849, 0.4143], ["C", "6g", 0.0295, 0.7949, 0.7864], ["N", "6g", 0.0333, 0.2996, 0.3329], ["N", "6g", 0.0371, 0.1544, 0.1795], ["N", "6g", 0.0785, 0.8582, 0.2809], ["N", "6g", 0.1401, 0.3079, 0.3736], ["H", "6g", 0.0001, 0.3787, 0.5764], ["H", "6g", 0.0688, 0.4753, 0.3654], ["H", "6g", 0.0881, 0.6387, 0.6408], ["H", "6g", 0.1193, 0.8235, 0.8415], ["Br", "2d", "1/3", "2/3", 0.3935], ["Br", "6g", 0.1587, 0.4942, 0.9265]], "relaxed_in": "r²SCAN+rVV10", "before_relaxation": {"source": "a measured one from the Crystallography Open Database", "space_group": "P-3", "cell": {"a": 12.94, "c": 6.952}, "sites": [["Zn", "1a", 0, 0, 0], ["Fe", "2d", "1/3", "2/3", 0.0302], ["C", "6g", 0.004, 0.3834, 0.4035], ["C", "6g", 0.0265, 0.794, 0.7885], ["N", "6g", 0.0341, 0.2974, 0.3259], ["N", "6g", 0.0363, 0.1537, 0.1769], ["N", "6g", 0.0787, 0.8616, 0.2758], ["N", "6g", 0.1375, 0.3035, 0.3659], ["H", "6g", 0.0079, 0.3832, 0.5413], ["H", "6g", 0.0593, 0.4615, 0.3559], ["H", "6g", 0.0755, 0.638, 0.6357], ["H", "6g", 0.1021, 0.818, 0.8374], ["Br", "2d", "1/3", "2/3", 0.3643], ["Br", "6g", 0.1641, 0.4948, 0.9168]]}}, "values": {"formation_energy_eV_per_atom": -0.08, "energy_above_hull_meV_per_atom": 289, "cohesive_energy_eV_per_atom": 4.12, "band_gap_eV": 2.04, "gap_is_direct": false, "least_direct_gap_eV": 2.1, "density_g_per_cm3": 2.32, "volume_Å3_per_atom": 13.29, "magnetic_order": "antiferromagnetic", "kind_of_order_is_decided_in_this_method": true, "net_moment_μB_per_formula_unit": 0.0, "covalent_groups_of_non_metals_per_formula_unit": {"C2H4N4": 6}, "dimensions_of_bonding": 0, "is_polar": false, "nearest_neighbours_Å": {"C–H": 1.08, "N–N": 1.29, "C–N": 1.32, "Zn–N": 2.15, "Fe–Br": 2.33}, "neighbours": {"Zn": "6 N at 2.15 Å [ZnN₆ octahedron]", "Fe": "4 Br (1 at 2.33 and 3 at 2.35 Å) [FeBr₄ tetrahedron]", "C1": "3 H at 1.09 Å and 1 N at 1.45 Å", "C2": "1 H at 1.08 Å and 2 N at 1.32 and 1.33 Å (N–C–N 108°)", "N1": "2 C at 1.33 and 1.45 Å and 1 N at 1.34 Å", "N2": "1 C at 1.32 Å, 1 N at 1.35 Å (C–N–N 107°) and 1 Zn at 2.15 Å", "N3 and N4": "2 N at 1.29 to 1.35 Å (107 to 110° apart)", "H1, H2, H3 and H4": "1 C at 1.08 to 1.09 Å", "Br1 and Br2": "1 Fe at 2.33 to 2.35 Å"}, "lowest_mixture_of_other_formulas": [{"formula": "NH4Br", "space_group": "P-43m", "share_of_atoms": 0.38, "formation_energy_eV_per_atom": -0.6, "structure_is_from": "the Materials Project"}, {"formula": "N2", "space_group": "P4_2/mnm", "share_of_atoms": 0.229, "formation_energy_eV_per_atom": -0.047, "structure_is_from": "the Materials Project"}, {"formula": "C", "share_of_atoms": 0.169}, {"formula": "Zn(NH3)2Br2", "space_group": "Pnma", "share_of_atoms": 0.155, "formation_energy_eV_per_atom": -0.655, "structure_is_by_analogy": true}, {"formula": "FeN", "space_group": "F-43m", "share_of_atoms": 0.035, "formation_energy_eV_per_atom": -0.187, "structure_is_from": "the Materials Project"}, {"formula": "FeBr2", "space_group": "P-3m1", "share_of_atoms": 0.032, "formation_energy_eV_per_atom": -0.7, "structure_is_from": "the Materials Project"}], "energy_above_that_mixture_meV_per_atom": 289}, "measured": ["Measured at an unlisted temperature: a = 12.940 Å and c = 6.952 Å (Chem.Commun., 2012; COD 7108065). The relaxed volume is 6.4% smaller. In the measured cell, the relaxed fractional coordinates put every atom but H within 0.21 Å of its measured place, and every H within 0.26 Å. A measured place of H is often rough, above all where it was found with X-rays, which hardly see H and put it too near the atom that it is bonded to."], "notes_on_the_results": {"notes": ["DFT reaches this structure both by itself and after a learned potential has taken the relaxation's first steps. No distortion of lower symmetry was looked for, except any that an order of spins or orbitals brings, so the crystal may be unstable against one.", "Its volume ends 6% smaller than in the measured structure from which it began. The calculation leaves out thermal and zero-point expansion.", "The strongest bonds, judged by their lengths, form separate ZnC₁₂N₂₄H₂₄ and FeBr₄ groups, and the shortest contact between those is H–H at 2.45 Å. That joins two of one kind of part, and not parts of different kinds. Between atoms other than H it is N–N at 3.06 Å.", "The formation energy is relative to hcp Zn, ferromagnetic bcc Fe, graphite, N₂ molecules, H₂ molecules and solid Br₂.", "The band gap is indirect, from Γ to L. The least direct gap lies at Γ."]}, "run_times": {"relaxation_and_ground_state": ["The learned potential PET-OMat, first guess at the structure, which DFT may not use (71 atoms): 35 s on 4 vCPUs (AMD EPYC).", "r²SCAN+rVV10 single point, 13 runs: from 7 s (71 atoms, 9 k-points, light settings) to 41 s (142 atoms, 8 k-points, spin-polarised, light settings) on 16 vCPUs, summing to 5.0 min.", "r²SCAN+rVV10 relaxation, 5 runs (71 atoms, spin-polarised): from 26 s (16 k-points, 2 steps) to 75 s (45 k-points, 2 steps) on 16 vCPUs (Intel Xeon), summing to 3.9 min.", "r²SCAN+rVV10 single point with band energies, 2 runs (71 atoms, 45 k-points, spin-polarised): 64 s (bands at 10 k-points) and 78 s (bands at 17 k-points) on 16 vCPUs (Intel Xeon).", "Together these used 3.1 vCPU-hours."]}}